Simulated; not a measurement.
{"conductor": "Al3Sc (L12)", "grain_boundary": "asymmetric 22.6° boundary (13 -11 3)/(7 13 -9) (Σ13)", "series": ["Asymmetric high-angle grain boundaries in Al3Sc (L12)", "The asymmetric 22.6° boundary (13 -11 3)/(7 13 -9) (Σ13) in cubic conductors"], "method_of_the_energies": "Plane-wave PAW DFT in our DFT code, at 0 K, without vibrations or spin–orbit coupling. The periodic cell has 516 atoms, and two boundaries about 16 Å apart, which an inversion makes alike. r²SCAN relaxed its atoms (to 0.015 eV/Å, on a coarser mesh, and without the program's test for saddles) and its third vector. The energies are single points on a mesh of 8 k-points in the whole zone, in a single layer along the normal, with a Gaussian smearing of 0.15 eV extrapolated to none, and with the search for lower electronic states on. Those in PBEsol and RPBE are on r²SCAN's structures, scaled evenly to each method's own bulk volume. The plane waves fade out smoothly around 450 eV in r²SCAN, 450 eV in PBEsol and 450 eV in RPBE. The boundary's energy is the excess over the perfect crystal, on the same k-points in the plane, so that much of their error cancels.", "method_of_the_resistance": "Landauer transmission at zero bias between two semi-infinite perfect crystals, from plane-wave PAW DFT in our DFT code, in r²SCAN, PBEsol and LAK (the meta-GGA of Lebeda, Aschebrock and Kümmel), all on one structure. The junction's potential comes from a slab of 764 atoms, with about 15 Å or more of each crystal, k-points that span 38 Å or more, a Gaussian smearing of 0.1 eV and no search for lower electronic states. Each crystal's potential comes from a bulk run of its own. The plane waves fade out smoothly around 330 eV in r²SCAN, 300 eV in PBEsol and 570 eV in LAK. The conductance per area, G, is averaged over the electrons' energies at 300 K, with the atoms at rest, and is summed over 20 inequivalent k-points in r²SCAN, on a fixed mesh of 6×6. With G₁ and G₂ the perfect crystals' ballistic conductances, the specific resistance is 1/G − (1/G₁ + 1/G₂)/2, a formula that takes the arriving electrons' directions to be randomised. 1 fΩ m² is 10⁻¹⁵ Ω m². The junction is one boundary of the periodic cell, cut midway to the next on each side, and not relaxed again. The program's second, refined self-consistent run was left out.", "structure_found_by": "Learned potentials only proposed the structures. 4 independent searches, and one more from their best, made 7,073 trials on the learned NEP89 and PET-MAD-XS, many with annealing, that varied the grains' slide and the boundary's number of atoms, and exchanged unlike atoms, at the crystal's own composition. The learned PET-MAD ranked the best, and another learned potential annealed the lowest again. r²SCAN relaxed 19 candidates, and this is the lowest that ended soundly, as the relaxation's mesh ranked them. No larger repeat was tried, and the search kept the boundary to a layer about 10 Å thick.", "tests": "These tests began from our usual meshes, which have a single layer of k-points along the normal. We tested one randomly drawn high-angle boundary in each of nine conductors, in r²SCAN. Grains about 1.7 times as thick changed the energy by at most 3%. Outside MoSi2, they changed the resistance by 4% in Cu and by under 2% in the rest. In six, 18 Å of each crystal in place of 11, and a finer sum over k-points, each changed the resistance by under 1%. MoSi2's changed by 7% with a longer slab and by 2% with a finer sum. Searches twice as long, from other seeds, changed the energy by at most 1.9% for eight boundaries in elemental metals and eight in compounds, but two of their resistances by 5 and 9%. For one boundary each in CoAl, RhAl, IrAl, NiSi and NiSi2, 22 Å of each crystal in place of 15 changed the resistance by at most 0.4%, though a crystal's potential had strayed by up to 0.5 eV. On 15 ordered grain boundaries in 11 conductors, 25 Å of each crystal in the slab changed the resistance by at most 0.5%. As a second code, SIESTA with TBtrans repeated 21 of our smaller general boundaries and faults in PBEsol, on the same structures and by the same formula. Of those, 9 had guests, and all were drawn at random. Our DFT code's whole resistance differed from SIESTA's by a median 0.9%, and by at most 19%.", "lab_check": "We found no usable measurement of the resistance of a boundary or fault in such a compound. On elemental metals' clean boundaries this method missed its lab check, as in earlier studies, since real polycrystals resisted up to several times as much. These energies haven't been compared with measurements.", "geometry": {"chosen": "At random, from the boundaries with unlike planes on the two sides that fit a small periodic cell, are turned by over 15° and lie over 10° from a symmetric one, leaving out those near Σ3 to Σ11. It stands for a general boundary, but isn't a draw from a real film's.", "lower grain": {"plane": "(13 -11 3)", "along_x": "[-1 -2 -3]"}, "upper grain": {"plane": "(7 13 -9)", "along_x": "[-2 -1 -3]"}, "disorientation_deg": 22.6, "that_smallest_equivalent_rotation's_axis_from_the_boundary's_normal_deg": 41, "sigma": 13, "largest_strain_of_either_grain_in_the_plane_percent": 0.0, "r²SCAN_lattice_constants_A": [4.087, 4.087, 4.087]}, "energy_J_m2": {"r²SCAN": 1.04, "PBEsol": 1.01, "RPBE": 0.87}, "resistance": {"r²SCAN": {"specific_resistance_fOhm_m2": 1.52, "conductance_per_fOhm_m2": 0.3024, "perfect_crystal's_ballistic_conductance_per_fOhm_m2": {"lower grain": 0.567, "upper grain": 0.554}, "percent_of_channels_reflected": {"lower grain": 46.6, "upper grain": 45.5}, "percent_that_must_reflect_for_want_of_a_channel_at_the_same_wavevector_of_this_cell": {"lower grain": 6.0, "upper grain": 4.0}, "change_in_the_resistance_on_every_other_k_point_percent": 2.1}, "PBEsol": {"specific_resistance_fOhm_m2": 1.5, "conductance_per_fOhm_m2": 0.3051, "perfect_crystal's_ballistic_conductance_per_fOhm_m2": {"lower grain": 0.569, "upper grain": 0.556}, "percent_of_channels_reflected": {"lower grain": 46.4, "upper grain": 45.1}, "percent_that_must_reflect_for_want_of_a_channel_at_the_same_wavevector_of_this_cell": {"lower grain": 6.0, "upper grain": 4.0}, "change_in_the_resistance_on_every_other_k_point_percent": 2.1}, "LAK": {"specific_resistance_fOhm_m2": 1.54, "conductance_per_fOhm_m2": 0.3006, "perfect_crystal's_ballistic_conductance_per_fOhm_m2": {"lower grain": 0.566, "upper grain": 0.554}, "percent_of_channels_reflected": {"lower grain": 46.9, "upper grain": 45.8}, "percent_that_must_reflect_for_want_of_a_channel_at_the_same_wavevector_of_this_cell": {"lower grain": 6.0, "upper grain": 4.0}, "change_in_the_resistance_on_every_other_k_point_percent": 2.1}}, "its_range_across_methods_as_percent_of_their_mean": 2.7, "resistivity_that_one_such_boundary_across_a_line_every_10_nm_would_add_uOhm_cm": {"r²SCAN": 15.2, "PBEsol": 15.0, "LAK": 15.4}, "resistance_over_that_of_a_wall_that_scatters_every_electron_at_random": {"r²SCAN": 0.85, "PBEsol": 0.84, "LAK": 0.86}, "copper_by_the_same_methods": {"of": "the same boundary", "specific_resistance_fOhm_m2": {"r²SCAN": 0.182, "PBEsol": 0.183, "LAK": 0.185}, "this_one's_over_that": {"r²SCAN": 8.4, "PBEsol": 8.2, "LAK": 8.3}}, "another_form_of_this_boundary": {"about": "In r²SCAN, the next form, as the relaxation's mesh ranked them.", "energy_J_m2": 1.04, "specific_resistance_fOhm_m2": 1.61}, "the_boundary": {"about": "In r²SCAN, against the perfect crystal with as many atoms. An atom is disturbed if its dozen or so nearest neighbours lie, as a root mean square, over 0.29 Å from their places on either side, where one of the wrong element counts as missing.", "repeat's_area_A2": 288.8, "excess_volume_A3_per_A2": 0.44, "disturbed_atoms_per_nm2": 28.4, "thickness_of_their_layer_A": 5.9, "change_in_pairs_within_3.49_A_per_nm2": {"Al–Al": -6.2, "Al–Sc": -7.6, "Sc–Sc": 1.7}, "shortest_distances_A": {"Al–Al": {"here": 2.55, "in_the_bulk": 2.89}, "Al–Sc": {"here": 2.71, "in_the_bulk": 2.89}, "Sc–Sc": {"here": 3.02, "in_the_bulk": 4.09}}, "roomiest_hole's_distance_to_its_atoms_A": {"here": 2.44, "in_the_bulk": 2.04}}, "structure": {"repeat_in_the_plane_A": [[15.2907, 0.0, 0.0], [-3.2766, 18.8858, 0.0]], "lower_crystal": {"fills_the_heights_below_A": -0.118, "vectors_A": [[-15.2907, 0.0, 0.0], [3.2766, -18.8858, 0.0], [0.0, -7.0743, 0.2363]], "atoms_A": [["Sc", 2.184, -0.063, -1.891], ["Al", -0.546, -0.095, -2.836], ["Al", 0.0, 0.0, 0.0], ["Al", 0.546, 2.305, -1.654]]}, "atoms_between_A": [["Al", 0.0, 0.0, 0.0], ["Al", 6.007, 9.443, 0.0], ["Al", -1.638, 9.443, 0.0], ["Sc", 7.645, 0.0, 0.0], ["Al", 5.998, 2.376, 0.212], ["Al", 13.646, 2.366, 0.228], ["Sc", 4.381, 11.808, 0.247], ["Al", 12.017, 11.812, 0.264], ["Al", 12.001, 4.733, 0.454], ["Sc", 4.359, 4.74, 0.456], ["Al", 2.746, 14.178, 0.485], ["Al", 10.375, 14.177, 0.512], ["Al", 2.73, 7.109, 0.69], ["Al", 10.366, 7.11, 0.704], ["Sc", 1.104, 16.554, 0.714], ["Al", 8.734, 16.533, 0.742], ["Sc", 1.096, 9.472, 0.932], ["Al", 2.729, 0.042, 0.942], ["Al", 8.741, 9.482, 0.956], ["Al", 10.365, 0.018, 0.957], ["Sc", 1.093, 2.414, 1.162], ["Al", 8.721, 2.402, 1.177], ["Al", -0.534, 11.845, 1.202], ["Al", 7.115, 11.849, 1.213], ["Al", -0.557, 4.77, 1.394], ["Al", 7.081, 4.776, 1.406], ["Sc", -2.178, 14.218, 1.44], ["Al", 5.485, 14.206, 1.447], ["Sc", 13.105, 7.139, 1.62], ["Al", 5.453, 7.146, 1.653], ["Al", 11.462, 16.578, 1.66], ["Al", 3.836, 16.576, 1.671], ["Al", 5.455, 0.073, 1.88], ["Sc", 13.09, 0.051, 1.888], ["Al", 3.828, 9.504, 1.891], ["Al", 11.475, 9.509, 1.902], ["Al", 11.443, 2.424, 2.118], ["Al", 3.81, 2.443, 2.125], ["Al", 2.209, 11.863, 2.147], ["Sc", 9.848, 11.873, 2.174], ["Sc", 9.804, 4.799, 2.353], ["Al", 2.182, 4.805, 2.358], ["Al", 0.566, 14.246, 2.389], ["Al", 8.206, 14.236, 2.429], ["Al", 0.548, 7.178, 2.583], ["Al", 8.184, 7.18, 2.597], ["Al", -1.08, 16.623, 2.6], ["Sc", 6.548, 16.594, 2.655], ["Al", 0.538, 0.121, 2.824], ["Al", -1.073, 9.541, 2.838], ["Sc", 6.57, 9.552, 2.851], ["Al", 8.173, 0.086, 2.852], ["Al", 14.185, 2.471, 3.046], ["Sc", 6.522, 2.472, 3.059], ["Al", 4.942, 11.906, 3.094], ["Al", 12.582, 11.927, 3.122], ["Al", 12.537, 4.827, 3.272], ["Al", 4.897, 4.836, 3.299], ["Sc", 3.298, 14.257, 3.332], ["Al", 10.923, 14.27, 3.367], ["Al", 10.916, 7.204, 3.532], ["Al", 1.65, 16.641, 3.539], ["Sc", 3.272, 7.195, 3.564], ["Al", 9.256, 16.618, 3.615], ["Sc", 3.271, 0.139, 3.787], ["Al", 1.658, 9.567, 3.792], ["Al", 10.879, 0.101, 3.81], ["Al", 9.306, 9.58, 3.828], ["Sc", 0.057, 11.942, 4.028], ["Al", 9.23, 2.486, 4.031], ["Al", 1.635, 2.524, 4.037], ["Al", 7.69, 11.931, 4.077], ["Sc", -0.012, 4.888, 4.225], ["Al", 7.622, 4.869, 4.261], ["Al", -1.588, 14.323, 4.288], ["Al", 6.04, 14.293, 4.355], ["Al", 13.625, 7.235, 4.426], ["Sc", 12.014, 16.704, 4.442], ["Al", 6.004, 7.273, 4.503], ["Al", 4.388, 16.628, 4.541], ["Al", 13.602, 0.156, 4.675], ["Al", 4.37, 9.621, 4.718], ["Al", 5.987, 0.181, 4.721], ["Sc", 12.05, 9.608, 4.745], ["Sc", 11.958, 2.507, 4.942], ["Al", 4.351, 2.514, 5.03], ["Al", 2.76, 11.956, 5.04], ["Al", 10.418, 11.96, 5.056], ["Al", 10.328, 4.881, 5.191], ["Al", 2.701, 4.88, 5.252], ["Al", 1.16, 14.309, 5.317], ["Sc", 8.766, 14.281, 5.391], ["Al", -0.527, 16.706, 5.419], ["Sc", 8.753, 7.257, 5.421], ["Al", 1.086, 7.265, 5.452], ["Al", 7.064, 16.632, 5.595], ["Al", 1.065, 0.263, 5.659], ["Al", -0.507, 9.635, 5.664], ["Sc", 8.689, 0.126, 5.7], ["Al", 7.201, 9.674, 5.786], ["Al", 14.721, 2.606, 5.843], ["Sc", 5.542, 12.001, 5.92], ["Al", -2.054, 12.028, 5.922], ["Al", 7.083, 2.587, 5.945], ["Al", 13.044, 4.927, 6.048], ["Sc", 5.424, 4.971, 6.101], ["Al", 11.554, 14.477, 6.181], ["Al", 3.854, 14.305, 6.22], ["Sc", 2.176, 16.757, 6.317], ["Al", 11.418, 7.322, 6.397], ["Al", 3.807, 7.312, 6.411], ["Al", 9.79, 16.753, 6.449], ["Al", 11.32, 0.187, 6.658], ["Al", 3.731, 0.173, 6.698], ["Sc", 2.156, 9.597, 6.698], ["Al", 9.882, 9.655, 6.747], ["Al", 0.662, 12.092, 6.956], ["Al", 9.654, 2.548, 6.96], ["Sc", 2.154, 2.563, 7.019], ["Al", -2.671, 16.98, 7.131], ["Al", 8.13, 4.938, 7.138], ["Al", 0.542, 5.005, 7.141], ["Sc", -1.158, 7.301, 7.17], ["Sc", -1.008, 14.412, 7.2], ["Al", 8.295, 11.894, 7.263], ["Al", 6.581, 7.366, 7.277], ["Sc", 14.04, 0.376, 7.399], ["Al", 5.008, 9.692, 7.41], ["Al", 6.449, 0.377, 7.418], ["Al", 6.58, 14.254, 7.421], ["Al", 12.666, 9.765, 7.561], ["Al", 4.782, 16.487, 7.586], ["Al", 12.395, 2.655, 7.706], ["Al", 5.003, 2.646, 7.824], ["Sc", 11.226, 12.246, 7.854], ["Al", 3.324, 12.064, 7.871], ["Sc", 10.862, 4.988, 8.012], ["Al", 3.317, 5.038, 8.16], ["Al", 9.456, 14.529, 8.293], ["Sc", 2.025, 14.643, 8.462], ["Al", 9.199, 7.351, 8.473], ["Al", 0.034, 16.822, 8.519], ["Al", -0.217, 2.836, 8.562], ["Sc", 7.553, 16.736, 8.565], ["Al", 1.447, 7.212, 8.632], ["Al", 13.552, 5.058, 8.758], ["Al", 12.124, 15.16, 8.846], ["Al", 5.99, 5.205, 8.853], ["Al", 5.478, 18.818, 8.882], ["Al", 11.911, 7.718, 9.164], ["Al", 2.661, 17.454, 9.201], ["Sc", 4.295, 7.712, 9.207], ["Al", 10.382, 17.247, 9.211], ["Al", -0.652, 8.964, 9.359], ["Al", 6.963, 9.022, 9.39], ["Al", 11.495, 0.5, 9.451], ["Al", 3.777, 0.578, 9.463], ["Sc", -2.219, 18.458, 9.474], ["Al", 2.11, 9.794, 9.6], ["Sc", 9.716, 9.933, 9.649], ["Al", 9.278, 2.509, 9.811], ["Sc", -0.115, 11.735, 9.88], ["Al", 4.778, 10.688, 9.883], ["Al", 7.425, 11.683, 9.965], ["Al", 12.421, 10.76, 10.006], ["Sc", 6.508, 1.397, 10.035], ["Al", 14.044, 1.062, 10.144], ["Al", 1.705, 2.238, 10.247], ["Sc", 5.238, 13.532, 10.315], ["Al", 4.283, 3.207, 10.386], ["Al", 2.555, 12.603, 10.396], ["Al", 10.138, 12.587, 10.398], ["Sc", 12.038, 3.142, 10.467], ["Al", 12.934, 13.41, 10.546], ["Al", 7.926, 14.463, 10.647], ["Al", 0.27, 14.465, 10.669], ["Al", 9.77, 5.034, 10.765], ["Al", 7.181, 4.002, 10.779], ["Sc", 2.073, 5.003, 10.83], ["Al", -0.604, 4.105, 10.902], ["Al", 3.099, 15.346, 11.014], ["Al", 5.813, 16.315, 11.054], ["Al", 12.439, 5.886, 11.091], ["Sc", 10.679, 15.26, 11.139], ["Al", -0.157, 6.818, 11.149], ["Sc", 7.498, 6.798, 11.217], ["Al", 4.776, 5.838, 11.22], ["Al", -1.821, 16.221, 11.286], ["Al", 8.57, 17.192, 11.414], ["Sc", 0.905, 17.213, 11.448], ["Al", 10.234, 7.706, 11.477], ["Al", 2.564, 7.7, 11.516], ["Al", 3.68, 18.104, 11.749], ["Al", 5.333, 8.609, 11.765], ["Sc", 9.685, 0.182, 11.808], ["Sc", 12.947, 8.613, 11.835], ["Al", 11.365, 17.99, 11.86], ["Al", 0.398, 9.539, 11.931], ["Al", 8.039, 9.549, 11.988], ["Al", 2.06, 0.121, 12.057], ["Sc", 3.119, 10.429, 12.245], ["Al", 4.75, 1.052, 12.257], ["Al", 10.767, 10.454, 12.275], ["Al", 12.416, 1.006, 12.307], ["Al", 5.848, 11.385, 12.409], ["Al", -1.747, 11.37, 12.462], ["Al", 7.522, 1.935, 12.57], ["Sc", -0.121, 1.907, 12.602], ["Al", 0.923, 12.293, 12.651], ["Sc", 8.559, 12.306, 12.686], ["Al", 10.235, 2.891, 12.691], ["Al", 2.606, 2.878, 12.795], ["Al", 3.688, 13.209, 12.871], ["Al", 11.314, 13.173, 12.944], ["Al", 6.374, 14.155, 13.05], ["Al", 12.989, 3.765, 13.069], ["Sc", 5.337, 3.76, 13.069], ["Sc", -1.241, 14.123, 13.166], ["Al", 8.074, 4.732, 13.24], ["Al", 0.457, 4.699, 13.304], ["Al", 1.488, 15.036, 13.34], ["Al", 9.072, 15.053, 13.398], ["Sc", 10.802, 5.616, 13.471], ["Al", 3.132, 5.593, 13.498], ["Sc", 4.219, 15.973, 13.581], ["Al", 11.86, 15.931, 13.683], ["Al", 13.543, 6.511, 13.699], ["Al", 5.888, 6.524, 13.702], ["Al", 6.938, 16.894, 13.776], ["Al", 8.593, 7.44, 13.893], ["Al", -0.686, 16.874, 13.896], ["Sc", 0.966, 7.44, 13.931], ["Al", 2.046, 17.806, 14.103], ["Sc", 9.67, 17.78, 14.143], ["Al", 11.322, 8.346, 14.152], ["Al", 3.685, 8.34, 14.155], ["Al", 4.796, 18.713, 14.343], ["Sc", 6.408, 9.273, 14.383], ["Al", -1.224, 9.252, 14.388], ["Al", -2.868, 18.692, 14.435], ["Al", 10.772, 0.745, 14.583], ["Al", 1.491, 10.18, 14.602], ["Al", 9.134, 10.181, 14.607], ["Sc", 3.142, 0.75, 14.638], ["Al", 4.224, 11.096, 14.82], ["Sc", 11.873, 11.088, 14.854], ["Al", 5.876, 1.649, 14.884], ["Al", 13.531, 1.639, 14.915], ["Al", 6.935, 12.019, 15.05], ["Al", -0.69, 12.005, 15.071], ["Sc", 8.612, 2.594, 15.098], ["Al", 0.965, 2.566, 15.182], ["Sc", 2.036, 12.927, 15.281], ["Al", 9.663, 12.92, 15.304], ["Al", 11.344, 3.492, 15.356], ["Al", 3.695, 3.485, 15.419], ["Al", 4.762, 13.843, 15.483], ["Al", 12.406, 13.827, 15.543], ["Al", 6.423, 4.41, 15.623], ["Sc", 14.081, 4.399, 15.648]], "upper_crystal": {"fills_the_heights_above_A": 15.687, "vectors_A": [[-15.2907, 0.0, 0.0], [3.2766, -18.8858, 0.0], [-3.2766, -8.527, 0.2363]], "atoms_A": [["Sc", 7.505, 14.762, 15.805], ["Al", 5.32, 16.593, 16.278], ["Al", 4.774, 13.846, 15.569], ["Al", 5.866, 14.477, 18.168]]}}, "notes_on_the_results": {"doubts": ["In r²SCAN another form, within 0.01 J/m² of this one, resists 6% more."]}, "run_times": ["r²SCAN relaxation of the bulk, in our DFT code (4 atoms): 6 s on 16 vCPUs (AMD EPYC).", "search for the boundary's low forms, on the learned potentials NEP89, PET-MAD-XS and PET-MAD, 5 runs: 12,481 to 12,679 s each on 32 vCPUs (AMD EPYC, Intel Xeon).", "anneals by molecular dynamics, and relaxations with a learned potential, and not DFT, 3 runs (508 to 540 atoms): 754 to 918 s each on one shared H100.", "r²SCAN relaxation of a form of the boundary, in our DFT code, 19 runs (508 to 540 atoms): 15 to 33 s each on one H100.", "r²SCAN single points of the grains' perfect crystals, in our DFT code (4 atoms): 7 s on one H100.", "r²SCAN single point of the bicrystal, in our DFT code, 2 runs (508 to 516 atoms): 71 to 75 s each on one H100.", "r²SCAN single points of the grains' perfect crystals, in our DFT code (4 atoms): 60 s on 16 vCPUs (Intel Xeon 6975P-C).", "PBEsol relaxation of the bulk, in our DFT code (4 atoms): 6 s on 16 vCPUs (AMD EPYC).", "PBEsol single point of the bicrystal, in our DFT code (516 atoms): 26 s on one H100.", "PBEsol single points of the grains' perfect crystals, in our DFT code (4 atoms): 50 s on 16 vCPUs (Intel Xeon Platinum 8488C).", "RPBE relaxation of the bulk, in our DFT code (4 atoms): 6 s on 16 vCPUs (AMD EPYC).", "RPBE single point of the bicrystal, in our DFT code (516 atoms): 47 s on one H100.", "RPBE single points of the grains' perfect crystals, in our DFT code (4 atoms): 54 s on 16 vCPUs (Intel Xeon 6975P-C).", "r²SCAN transmission in our DFT code, 2 runs (760 to 764 atoms): 628 to 642 s each on one H100.", "PBEsol transmission in our DFT code (764 atoms): 574 s on one H100.", "LAK transmission in our DFT code (764 atoms): 2,040 s on one H100."]}